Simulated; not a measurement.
{"formula": "Rb2AsF6", "space_group": "Fm-3m", "property": "orbital make-up of the electronic states", "method": {"name": "r²SCAN, with Löwdin's projections of the states", "program": "our DFT code", "known_error": "In our tests on 61 crystals, our DFT code and VASP agreed within 0.05 eV on a centre and 1 point on a share nine times in ten, but another choice of orbitals often changes a share by 10 to 60% of itself, and typically moves a centre by 0.1 eV, or by 0.3 for an early metal's d and 0.7 for a metal's p."}, "notes": ["Our DFT code projects the states on free atoms' orbitals, made orthogonal by Löwdin's method, and our own script averages over energy, so counts and shares are approximate.", "A shell's centre is the mean energy of the middle 80% of its filled states, over all its element's atoms, and its marks are the means around their 10% and 90% points. Its count includes its share of the bonds, so a formally empty shell has one too.", "What a shell has below the lowest energy that is counted, as in the 2s bands of N, O and F, is left out, so its count can be short.", "Energies are from the valence-band top, and states are counted down to −12 eV, or −17 for Rb 4p and As 4s. A shell may have gaps between its marks, so its centre is a mean and needn't be a level. Weight in a distant band can pull a mark far out, and the centre too.", "The shares of the highest filled and the lowest empty state are means over any states that are degenerate with them. Those within 0.3 eV can differ, since a flatter band nearby can outweigh that state.", "The rest of the states lies in shells that aren't named, such as most elements' outer s, or in no orbital, as between the atoms. Most metals' empty p shells aren't projected on, so their neighbours' counts and shares take in part of that weight.", "These states are calculated without spin–orbit coupling, which would split Rb 4p.", "The remaining notes are on the crystal's structure and ground state.", "r²SCAN can choose the wrong magnetic order, or give one to a crystal that really has none."], "caution": "The crystal's structure or ground state is in some doubt; see the notes after the results.", "values": {"filled_shells": {"Rb 4p": {"electrons_per_atom": 6.0, "centre_eV": -10.6, "lower_mark_eV": -10.7, "upper_mark_eV": -10.4}, "As 4s": {"electrons_per_atom": 1.3, "centre_eV": -9.16, "lower_mark_eV": -12.4, "upper_mark_eV": -0.1}, "As 4p": {"electrons_per_atom": 1.1, "centre_eV": -7.76, "lower_mark_eV": -8.1, "upper_mark_eV": -7.5}, "F 2p": {"electrons_per_atom": 5.5, "centre_eV": -5.43, "lower_mark_eV": -7.6, "upper_mark_eV": -4.5}}, "shares_within_0.3_eV_of_the_valence_band_top_percent": {"F 2p": 55, "As 4s": 38, "the rest": 7}, "shares_within_0.3_eV_of_the_conduction_band_bottom_percent": {"F 2p": 53, "As 4s": 39, "the rest": 7}, "shares_of_the_highest_filled_state_percent": {"F 2p": 57, "As 4s": 41, "the rest": 2}, "shares_of_the_lowest_empty_state_percent": {"F 2p": 51, "As 4s": 35, "the rest": 14}}, "structure": {"cell": {"a": 8.6}, "sites": [["Rb", "8c", 0.25, 0.25, 0.25], ["As", "4a", 0, 0, 0], ["F", "24e", 0.2203, 0, 0]], "relaxed_in": "r²SCAN", "starting_structure": "a calculated one from the Alexandria database"}, "ground_state": {"method": "r²SCAN", "program": "our DFT code", "energy_above_hull_meV_per_atom": 102, "magnetic_order": "antiferromagnetic"}, "notes_on_the_results": {"notes": ["The highest energy at which Rb 4p holds most of the states is −10.40 eV, and the next band begins 2.30 eV above that.", "The remaining notes are on the crystal's structure and ground state.", "Where a spin is spread over several atoms, as here, the gap in r²SCAN was typically about half of HSE06's in our tests."]}, "run_times": {"this_property": ["Our DFT code, r²SCAN single point with density of states (18 atoms, 100 k-points, 567-point k-mesh for the density of states, spin-polarised): 47 s on 16 vCPUs (Intel Xeon)."]}}